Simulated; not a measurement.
{"material": "Re3B", "structure_type": "space group Cmcm", "space_group": "Cmcm (63)", "method": "Plane-wave PAW DFT, on a perfect, fully ordered crystal. r²SCAN, PBEsol and RPBE each relaxed it at 0 K within its space group, and searched its primitive cell for a lower electronic or magnetic state. Each keeps its own lattice. The main method is r²SCAN, whose lattice and moments any further method takes, with no such search. Spin–orbit coupling is left out unless it's named. The linearised Boltzmann equation was solved with harmonic phonons and their couplings from density-functional perturbation theory. It leaves out thermal expansion, anharmonicity, defects, and scattering by other electrons or by spins. A mean resistivity is that of the mean conductivity. A mean free path is the Fermi surface's ρλ over the resistivity, unless it's weighted by the current.", "lab_check": "This method missed its lab check. At room temperature the main method differed from the measured phonon-limited resistivities of 10 compounds by a factor of 1.6 on average (7 too low). Studies of one compound can differ by 70%. It differed from 16 less certain values, most of which include defects' resistance, by a factor of 1.9 on average (15 too low).", "conventional_cell_by_method": {"r²SCAN": {"a_A": 2.8972, "b_A": 9.3407, "c_A": 7.28}, "PBEsol": {"a_A": 2.8824, "b_A": 9.3268, "c_A": 7.2688}, "RPBE": {"a_A": 2.9165, "b_A": 9.43, "c_A": 7.3648}}, "primitive_cell_in_r²SCAN": {"vectors_A": [[1.4486, -4.6703, 0.0], [1.4486, 4.6703, 0.0], [0.0, 0.0, 7.28]], "fractional_sites": [["Re", 0.9244, 0.0756, 0.25], ["Re", 0.0756, 0.9244, 0.75], ["Re", 0.6335, 0.3665, 0.0646], ["Re", 0.3665, 0.6335, 0.5646], ["Re", 0.6335, 0.3665, 0.4354], ["Re", 0.3665, 0.6335, 0.9354], ["B", 0.2457, 0.7543, 0.25], ["B", 0.7543, 0.2457, 0.75]]}, "doubts": ["Some of these results are doubtful; see the notes after them."], "no_result_at_295_K": {"r²SCAN": "Its harmonic phonons have imaginary modes, of up to 1i meV, beside which the resistivity has no converged value. With any such modes left out, the bulk's mean came to 33.9 µΩ cm at 295 K, which may be far off.", "PBEsol": "Its harmonic phonons have imaginary modes, of up to 2.2i meV, beside which the resistivity has no converged value. With any such modes left out, the bulk's mean came to 32.7 µΩ cm at 295 K, which may be far off.", "RPBE": "Its harmonic phonons have imaginary modes, of up to 2.4i meV, beside which the resistivity has no converged value. With any such modes left out, the bulk's mean came to 37 µΩ cm at 295 K, which may be far off.", "r²SCAN with spin–orbit coupling": "Its harmonic phonons have imaginary modes, of up to 1.7i meV, beside which the resistivity has no converged value. With any such modes left out, the bulk's mean came to 42.2 µΩ cm at 295 K, which may be far off."}, "no_result_at_373_K": {"r²SCAN": "Its harmonic phonons have imaginary modes, of up to 1i meV, beside which the resistivity has no converged value. With any such modes left out, the bulk's mean came to 43.6 µΩ cm at 373 K, which may be far off.", "PBEsol": "Its harmonic phonons have imaginary modes, of up to 2.1i meV, beside which the resistivity has no converged value. With any such modes left out, the bulk's mean came to 42 µΩ cm at 373 K, which may be far off.", "RPBE": "Its harmonic phonons have imaginary modes, of up to 2.4i meV, beside which the resistivity has no converged value. With any such modes left out, the bulk's mean came to 47.3 µΩ cm at 373 K, which may be far off.", "r²SCAN with spin–orbit coupling": "Its harmonic phonons have imaginary modes, of up to 1.7i meV, beside which the resistivity has no converged value. With any such modes left out, the bulk's mean came to 54 µΩ cm at 373 K, which may be far off."}, "no_result_at_673_K": {"r²SCAN": "Its harmonic phonons have imaginary modes, of up to 0.89i meV, beside which the resistivity has no converged value. With any such modes left out, the bulk's mean came to 78.5 µΩ cm at 673 K, which may be far off.", "PBEsol": "Its harmonic phonons have imaginary modes, of up to 2i meV, beside which the resistivity has no converged value. With any such modes left out, the bulk's mean came to 75.9 µΩ cm at 673 K, which may be far off.", "RPBE": "Its harmonic phonons have imaginary modes, of up to 2.2i meV, beside which the resistivity has no converged value. With any such modes left out, the bulk's mean came to 85.1 µΩ cm at 673 K, which may be far off.", "r²SCAN with spin–orbit coupling": "Its harmonic phonons have imaginary modes, of up to 1.6i meV, beside which the resistivity has no converged value. With any such modes left out, the bulk's mean came to 96.4 µΩ cm at 673 K, which may be far off."}, "notes_on_the_results": {"doubts": ["In r²SCAN and r²SCAN with spin–orbit coupling the program warned that its phonons hadn't converged with their meshes.", "Its lattice has imaginary harmonic phonons at 295 K in r²SCAN, PBEsol, RPBE and r²SCAN with spin–orbit coupling, of up to 2.4i meV. Whether the real crystal keeps this structure wasn't calculated."]}, "run_times": ["r²SCAN relaxation of the crystal, with a search for lower electronic states, in the DFT code (8 atoms): 221 s on 32 vCPUs (AMD EPYC 9755).", "PBEsol relaxation of the crystal, with a search for lower electronic states, in the DFT code (8 atoms): 88 s on 32 vCPUs (AMD EPYC).", "RPBE relaxation of the crystal, with a search for lower electronic states, in the DFT code (8 atoms): 84 s on 32 vCPUs (AMD EPYC).", "r²SCAN phonons and phonon-limited resistivity, in the DFT code, 3 runs (8 atoms): 219 to 1,231 s each on one H100.", "PBEsol phonons and phonon-limited resistivity, in the DFT code, 2 runs (8 atoms): 162 to 234 s each on one H100.", "RPBE phonons and phonon-limited resistivity, in the DFT code, 2 runs (8 atoms): 147 to 166 s each on one H100.", "r²SCAN with spin–orbit coupling phonons and phonon-limited resistivity, in the DFT code, 2 runs (8 atoms): 1,002 to 1,223 s each on one H100."]}